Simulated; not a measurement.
{"formula": "SrNiZn2", "space_group": "R-3m", "property": "orbital make-up of the electronic states", "method": {"name": "r²SCAN, with Löwdin's projections of the states", "program": "our DFT code", "known_error": "In our tests on 61 crystals, our DFT code and VASP agreed within 0.05 eV on a centre and 1 point on a share nine times in ten, but another choice of orbitals often changes a share by 10 to 60% of itself, and typically moves a centre by 0.1 eV, or by 0.3 for an early metal's d and 0.7 for a metal's p."}, "notes": ["Our DFT code projects the states on free atoms' orbitals, made orthogonal by Löwdin's method, and our own script averages over energy, so counts and shares are approximate.", "A shell's centre is the mean energy of the middle 80% of its filled states, over all its element's atoms, and its marks are the means around their 10% and 90% points. Its count includes its share of the bonds, so a formally empty shell has one too.", "In our tests against measurement (in arXiv:1505.05245 and arXiv:2007.11150), r²SCAN put the d states of Zn and Cd 1.6 to 3.2 eV too high.", "Energies are from the Fermi level, and states are counted down to −12 eV, or −17 for Zn 3d. A shell may have gaps between its marks, so its centre is a mean and needn't be a level. Weight in a distant band can pull a mark far out, and the centre too.", "Densities of states are of both spins, and are converged to about 5%, except beside narrow peaks and in dips. Those at the Fermi level are averaged over about 0.1 eV, so beside a steep edge they take in its tail.", "The empty d shell of Sr is projected on for the shares, and not for the counts.", "The d shell of Sr is wide enough to take in part of the neighbours' states, so its weight at the Fermi level can be too high."], "caution": "Some of these results are doubtful; see the notes after them.", "values": {"filled_shells": {"Ni 3d": {"electrons_per_atom": 9.1, "centre_eV": -1.53, "lower_mark_eV": -2.5, "upper_mark_eV": -0.9}, "Zn 3d": {"electrons_per_atom": 10.0, "centre_eV": -7.43, "lower_mark_eV": -7.8, "upper_mark_eV": -7.0}}, "states_at_the_fermi_level_per_eV_per_atom": 0.51, "mean_states_per_eV_per_atom_in_ranges_from_the_fermi_level": {"−1.5 to 0 eV": 1.18, "−0.3 to 0 eV": 0.48, "0 to 0.3 eV": 0.57, "0 to 1.5 eV": 0.6}, "shares_at_the_fermi_level_percent": {"Sr 4d": 29, "Ni 3d": 18, "Zn 3d": 1, "the rest": 51}, "states_at_the_fermi_level_per_eV_per_atom_of_its_element": {"Sr 4d": 0.59, "Ni 3d": 0.37, "Zn 3d": 0.012}}, "structure": {"cell": {"a": 4.202, "c": 16.268}, "sites": [["Sr", "3a", 0, 0, 0], ["Ni", "3b", 0, 0, 0.5], ["Zn", "6c", 0, 0, 0.1924]], "relaxed_in": "r²SCAN", "starting_structure": "a calculated one from the Alexandria database"}, "ground_state": {"method": "r²SCAN", "program": "our DFT code", "energy_above_hull_meV_per_atom": 26, "magnetic_order": "none"}, "notes_on_the_results": {"notes": ["Within 1.5 eV of the Fermi level the density of states, per eV and atom and averaged over about 0.1 eV, is highest (4.01) at −1.35 eV. It stays above half of that from −1.58 to −1.23 eV, which reaches beyond those 1.5 eV. Within 1.5 eV of the Fermi level it is lowest (0.46) at −0.45 eV.", "The rest of the states lies in shells that aren't named, such as most elements' outer s, or in no orbital, as between the atoms. At the Fermi level it is so large that the named shells are a poor description. Most metals' empty p shells aren't projected on, so their neighbours' counts and shares take in part of that weight.", "The remaining notes are on the crystal's structure and ground state.", "Another structure of this formula, one from OQMD in space group Cmcm, lies 8 meV per atom below the crystal."]}, "run_times": {"this_property": ["Our DFT code, r²SCAN single point with density of states, 2 runs (4 atoms, 10×10×10 k-mesh, 19×19×19 k-mesh for the density of states): 15 to 16 s each on 16 vCPUs (Intel Xeon).", "Of these, the runs added for the analysis of the shells (methods run: r²SCAN) used 4.3 vCPU-minutes.", "Of these, the runs added for the analysis of the Fermi level (methods run: r²SCAN) used 4.0 vCPU-minutes.", "A calculation may also rest on runs that weren't added for it."]}}